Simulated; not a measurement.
{"formula": "Sr2Sb", "space_group": "I4/mmm", "property": "phonon-limited electrical resistivity", "method": {"name": "An attempt at harmonic phonons and their coupling to the electrons by linear response in PBEsol, with spin–orbit coupling, and then at the Boltzmann equation, whose result our own script scales to the converged plasma energy", "program": "dft"}, "notes": ["The second relaxation and the linear response have no dispersion forces.", "The second relaxation has no spin–orbit coupling.", "It's in PBEsol since we don't run r²SCAN's linear response with spin–orbit coupling."], "caution": "Some of these results are doubtful; see the notes after them.", "values": {"resistivity_300K_microohm_cm": null}, "structure": {"cell": {"a": 5.008, "c": 17.744}, "sites": [["Sr", "4c", 0, 0.5, 0], ["Sr", "4e", 0, 0, 0.1779], ["Sb", "4e", 0, 0, 0.3652]], "relaxed_in": "r²SCAN+rVV10", "starting_structure": "a calculated one from the Materials Project"}, "ground_state": {"method": "r²SCAN+rVV10", "program": "dft", "energy_above_hull_meV_per_atom": 30, "magnetic_order": "none"}, "notes_on_the_results": {"notes": ["No value is given. It is a semimetal or a poor metal, with a plasma energy of 1.1 eV in PBEsol, whose few carriers depend too much on the functional and the mesh.", "The run's numbers follow all the same. They may be far off.", "The DFT code relaxed the crystal again in PBEsol, where its volume is 2.7% smaller. Linear response gave its harmonic phonons and their coupling to the electrons, with spin–orbit coupling, on a mesh that stands for a supercell 14 Å wide. The electrons' smearing of 0.4 eV, with which the phonons were calculated, can hide a weak charge-density wave. For the sums over the Fermi surface, the phonons and their coupling were interpolated onto a much denser mesh.", "By the Boltzmann equation, phonons give a perfect crystal 89.6 μΩ cm at 300 K, as the inverse of its mean conductivity. It is 70.0 in the plane of a and b, and 205 along c.", "Carriers, in PBEsol: a plasma energy of 1.14 eV, 0.34 states per eV per atom at the Fermi level, and a root mean square speed of 0.23 × 10⁶ m/s. The plasma energy is a root mean square over directions. It is 1.30 in the plane of a and b, and 0.735 along c.", "Scattering: λ = 0.11, and λ_tr = 0.12 with each collision counted by how much it turns the current. Half of λ_tr comes from phonons under 9.7 meV. The lifetime, by Drude's formula, is 41.9 fs.", "In μΩ cm, the resistivity is 1207 λ_tr over the square of the plasma energy in eV, times 0.99 for how fully 300 K excites the phonons, and times 0.80 for the rest: the current favours the states that scatter least, and the bands change within kT of the Fermi level. With only the temperature and the phonons' excitation changed, as in Ziman's formula, it rises by 0.343% per K at 300 K, and falls to 19.1 μΩ cm at 77 K, where that formula errs high. Half of the resistivity at 77 K comes from phonons under 9.3 meV.", "The mean free path, weighted by the current, is 9.44 nm. A square wire 8 nm wide along a, the best of three directions at right angles, would have 129 μΩ cm, if its walls scatter every electron diffusely. Wires in other directions may differ: in our two tests on cubic metals, they gave up to 7% more in NiAl, and about twice as much in ReO₃.", "By Drude's formula, the resistivity is scaled from the plasma energy on the Fermi surface's mesh to the converged one. The mean free path isn't scaled, and its change with the mesh isn't given. With an eighth of the points on the mesh for the Fermi surface, the resistivity comes out 3% higher, and changes by up to 3% along single directions, and the wire's differs by 1%. The density of states on the mesh for the Fermi surface is 5% above the converged one, so λ is probably about as much too high. The figure that is given for the states at the Fermi level is the converged one, and not the mesh's. The phonons' own mesh wasn't refined. The phonons were calculated directly at none of the wavevectors that would double the primitive cell, so an instability there could be missed."], "on_the_method": {"known_error": "In our tests on 16 heavy metals it gave 0.6 to 1.3 times the measured resistivities, and typically 0.85 times. Those runs had passed the checks that this one failed."}}, "run_times": {"this_property": ["PBEsol single point (6 atoms, 75 k-points): 7 s on 4 vCPUs (Intel Xeon).", "PBEsol relaxation, 2 runs (6 atoms): 19 s (243 k-points, 5 steps) and 19 s (392 k-points, 4 steps) on 4 vCPUs (Intel Xeon).", "PBEsol+SOC DFPT electron–phonon coupling with its ground state, Boltzmann resistivity and Eliashberg equations (6 atoms, 72 k-points, 9-point q-mesh, 1,944-point fine k- and q-mesh): 65 min on 60 vCPUs (Intel Xeon).", "Together these used 65 vCPU-hours."]}}